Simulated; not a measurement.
{"material": "amorphous Zr₇₇Nb₂₃ oxide", "nominal_atomic_percent": {"Nb": 7.38, "O": 67.9, "Zr": 24.72}, "how_its_cells_were_made": "The learned potential PET-MAD-S 1.6 cooled 6 melts of about 102 atoms (starting temperature 3500 to 4100 K) at 77 to 91 K/ps, with its pressure corrected to DFT's, to 45% of their starting temperature, and then to 300 K in a few ps. VASP, in r²SCAN+rVV10 without spin, then relaxed each glass's atoms and volume at 0 K. Springs kept the hot anions from pairing. So fast a quench leaves more disorder than a real glass has, and the composition may really crystallise or unmix.", "cell": "Number 4 of 6. One cell's values scatter about the glass's.", "atoms_in_the_cell": {"Nb": 8, "O": 70, "Zr": 25}, "structure": {"method": "A learned potential's quench, last relaxed in r²SCAN+rVV10 by our DFT code.", "cubic_cell_side_angstrom": 11.042, "positions_angstrom": {"Nb": [[9.19, 8.16, 0.14], [3.41, 7.78, 8.25], [3.64, 4.11, 4.44], [5.9, 6.8, 0.04], [3.69, 0.72, 1.78], [9.25, 9.96, 3.3], [10.81, 0.9, 7.92], [7.24, 3.91, 4.4]], "O": [[6.22, 4.83, 7.27], [3.23, 4.31, 10.12], [2.13, 4.14, 5.51], [11.0, 2.33, 9.24], [0.33, 2.68, 3.89], [9.12, 3.84, 4.18], [3.63, 2.32, 0.99], [6.52, 5.4, 9.93], [0.96, 7.68, 4.3], [9.76, 8.02, 9.25], [0.74, 10.66, 8.87], [10.16, 10.2, 6.64], [10.55, 7.48, 6.54], [7.54, 5.84, 4.79], [7.97, 10.85, 4.5], [5.67, 2.88, 9.05], [3.8, 9.54, 3.92], [6.6, 1.18, 0.57], [4.35, 6.72, 9.65], [1.1, 5.23, 7.72], [5.41, 4.74, 4.86], [9.43, 4.73, 6.62], [9.82, 1.75, 6.21], [10.03, 8.85, 1.82], [9.6, 0.83, 2.43], [2.55, 1.65, 9.57], [1.73, 0.2, 1.0], [8.34, 9.72, 10.83], [1.18, 5.39, 1.96], [6.17, 10.84, 9.55], [2.51, 0.96, 3.37], [2.39, 8.03, 1.87], [0.06, 10.4, 3.81], [1.05, 2.27, 7.07], [3.32, 6.21, 4.4], [5.43, 8.84, 1.95], [5.53, 10.63, 5.56], [0.16, 5.27, 4.84], [1.89, 10.72, 5.92], [5.2, 8.26, 7.24], [4.11, 0.75, 7.18], [7.81, 7.06, 0.66], [8.36, 3.27, 8.91], [6.84, 3.21, 2.76], [10.95, 7.13, 0.23], [9.22, 3.77, 1.35], [7.05, 2.51, 5.62], [3.88, 6.14, 7.15], [5.76, 7.85, 4.44], [7.52, 9.81, 7.15], [4.2, 2.34, 5.06], [0.69, 2.83, 1.34], [3.66, 9.64, 8.78], [4.8, 6.32, 1.46], [4.14, 10.63, 0.31], [9.17, 8.49, 4.49], [3.62, 3.56, 7.63], [6.64, 1.1, 7.57], [9.02, 0.68, 8.43], [2.17, 8.07, 6.68], [1.84, 7.63, 9.3], [0.76, 4.55, 10.29], [9.46, 5.45, 9.56], [5.21, 0.47, 2.88], [7.8, 7.02, 7.07], [3.27, 4.0, 2.7], [7.6, 10.05, 2.24], [9.91, 6.23, 2.95], [6.0, 8.46, 10.33], [8.86, 1.82, 10.87]], "Zr": [[8.11, 5.06, 8.07], [8.15, 0.63, 6.33], [10.96, 3.42, 5.78], [4.76, 4.82, 8.86], [6.27, 10.1, 0.47], [1.78, 6.24, 5.79], [0.64, 1.08, 2.57], [2.31, 3.98, 0.86], [5.49, 10.26, 7.73], [8.09, 1.95, 1.66], [5.19, 2.42, 6.98], [2.42, 10.88, 10.03], [0.66, 9.25, 5.58], [6.07, 9.79, 3.78], [3.58, 0.25, 5.09], [3.99, 7.7, 2.93], [5.86, 6.65, 6.05], [1.86, 3.38, 8.69], [7.2, 1.59, 9.57], [0.58, 7.35, 2.2], [9.85, 3.56, 10.39], [9.05, 8.6, 7.47], [9.47, 6.41, 4.98], [0.28, 6.39, 9.33], [10.64, 4.29, 2.72]]}}, "density": {"method": "The volume that VASP's r²SCAN+rVV10 gave after the learned potential's quench.", "known_error": "It was 4% from the measured density (root mean square) in 45 oxide glasses and dense films.", "g_per_cm3": 5.11}, "thermal_conductivity": {"method": "Calculated by the harmonic theory of Allen and Feldman, in r²SCAN+rVV10 without spin, by our plane-wave PAW DFT code. That relaxed the cell's atoms again at its volume, to 0.003 eV/Å, and found its force constants by perturbation theory, at 500 eV and Γ. They were interpolated to 4×4×4 wavevectors, with the long-ranged forces of the Born charges. A mode's diffusivity sums its couplings to the others by the heat flux, and we gave that sum's delta function a Gaussian's standard deviation of 1.1 meV, which is four spacings of the lower half of the modes. The modes have Bose–Einstein statistics, and the structure is frozen at every temperature. Anharmonicity, the long free paths of sound waves, any electrons' heat and a film's interfaces are left out.", "known_error": "It usually reads low, and it failed its check on films. For about 55 bulk oxide glasses at room temperature, it gave a median 0.8 of the measured value, and 0.65 to 1.1 for eight in ten. About a quarter of those were measured as diffusivities, which we multiplied by our own heat capacities. For 19 oxide and nitride films the median was 0.8 too, but that range was 0.5 to 1.6, and it predicted the changes between one laboratory's films no better than assuming none. In–Zn and In–Ga–Zn oxides read 0.45 to 0.75, and no oxide of Hf or Zr could be checked. Other temperatures are nearly unchecked, and the cold values can be much lower still, as Si₃N₄'s was at 100 K.", "at_300_k_w_per_m_k": 0.96, "along_x_y_and_z_at_300_k_w_per_m_k": [0.986, 0.937, 0.955], "by_temperature_w_per_m_k": {"100 K": 0.46, "150 K": 0.653, "200 K": 0.791, "250 K": 0.889, "300 K": 0.96, "400 K": 1.05, "500 K": 1.1, "600 K": 1.13}}, "dielectric_response": {"method": "Perturbation theory in r²SCAN+rVV10 by our DFT code, on a shifted 2×2×2 mesh, with the ions' part from the harmonic modes at Γ. One soft mode can dominate that part in a cell.", "known_error": "These weren't themselves checked against measurements. In 356 oxide cells both constants were a median 2% above those of a method in VASP, whose static constant erred by about 25% against measured oxides. That one was 1.6 to 1.8 times too high for five of nine films with much La or Zr, and only 0.4 to 0.6 of the four highest measured constants, those of Nb₂O₅, SrTa₂O₆, LaLuO₃ and a bismuth borate.", "electronic_dielectric_constant": 4.61, "static_dielectric_constant": 21.5, "mean_born_charges_e": {"Nb": 5.72, "O": -2.55, "Zr": 5.3}}, "run_times": ["r²SCAN+rVV10 relaxation, perturbation theory with a field and Allen–Feldman sums in our DFT code (103 atoms): 574 s on 16 vCPUs (AMD EPYC)."]}